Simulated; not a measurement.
{"material": "amorphous Sn₇₁Mg₂₉ oxide", "nominal_atomic_percent": {"Mg": 10.7, "O": 63.1, "Sn": 26.2}, "how_its_cells_were_made": "The learned potential PET-MAD-S 1.6 cooled 6 melts of about 99 atoms (starting temperature 3300 to 3800 K) at 73 to 240 K/ps, with its pressure corrected to DFT's, to 45% of their starting temperature, and then to 300 K in a few ps. VASP, in r²SCAN+rVV10 without spin, then relaxed each glass's atoms and volume at 0 K. Springs kept the hot anions from pairing. So fast a quench leaves more disorder than a real glass has, and the composition may really crystallise or unmix.", "cell": "Number 4 of 6. One cell's values scatter about the glass's.", "atoms_in_the_cell": {"Mg": 11, "O": 63, "Sn": 26}, "structure": {"method": "A learned potential's quench, last relaxed in r²SCAN+rVV10 by our DFT code.", "cubic_cell_side_angstrom": 10.67, "positions_angstrom": {"Mg": [[6.7, 3.7, 2.88], [4.26, 5.86, 1.03], [8.65, 2.21, 0.47], [4.01, 4.48, 4.29], [7.91, 8.73, 4.96], [9.11, 9.32, 1.92], [0.61, 3.64, 3.94], [3.47, 7.01, 6.12], [8.98, 3.77, 5.66], [0.45, 4.1, 0.58], [0.64, 9.22, 3.99]], "O": [[5.93, 7.1, 1.23], [4.61, 6.47, 4.64], [10.18, 2.25, 4.97], [10.28, 2.74, 2.35], [1.16, 8.11, 2.45], [2.51, 4.95, 1.43], [7.53, 2.0, 2.05], [5.03, 9.44, 2.23], [9.35, 3.77, 10.27], [3.71, 0.2, 6.24], [2.0, 7.69, 0.12], [9.71, 4.94, 4.32], [6.94, 7.75, 9.54], [3.56, 0.99, 9.0], [10.3, 7.21, 7.48], [3.61, 7.29, 2.36], [4.27, 8.34, 7.49], [6.78, 4.89, 9.42], [0.97, 1.19, 8.32], [10.06, 4.2, 7.37], [6.4, 0.87, 6.72], [7.42, 9.32, 7.04], [8.72, 7.4, 1.37], [7.36, 4.03, 6.83], [0.87, 5.5, 9.93], [1.94, 8.03, 5.2], [4.18, 6.26, 9.77], [10.67, 9.99, 5.87], [7.35, 10.06, 1.05], [7.35, 2.01, 9.51], [7.69, 2.6, 4.58], [7.14, 6.88, 3.97], [2.59, 3.99, 8.0], [7.81, 10.45, 3.67], [9.36, 9.81, 8.58], [2.36, 2.3, 3.05], [5.24, 1.34, 3.94], [4.88, 1.36, 1.08], [4.82, 5.65, 6.98], [10.26, 9.01, 0.21], [8.95, 1.8, 7.42], [2.07, 5.01, 4.3], [10.12, 1.0, 0.23], [4.54, 3.53, 10.35], [5.8, 8.93, 4.92], [6.07, 10.42, 9.19], [9.5, 8.15, 3.85], [1.79, 1.83, 5.85], [2.18, 6.75, 7.62], [7.85, 6.88, 6.53], [4.08, 9.07, 10.52], [1.65, 9.22, 8.52], [4.01, 2.83, 5.56], [10.37, 0.07, 2.89], [5.12, 2.84, 7.89], [4.8, 4.19, 2.39], [0.04, 5.76, 1.85], [9.12, 6.47, 9.61], [2.47, 10.28, 3.32], [1.87, 10.55, 0.6], [5.98, 4.32, 4.67], [7.81, 4.99, 1.89], [1.77, 2.59, 0.48]], "Sn": [[0.03, 1.19, 6.59], [0.9, 1.25, 1.72], [0.02, 7.1, 0.24], [3.15, 7.88, 9.14], [5.34, 9.78, 6.66], [5.26, 1.65, 9.74], [8.99, 6.3, 3.1], [6.37, 5.91, 5.76], [3.27, 1.09, 4.45], [3.48, 3.08, 1.39], [4.71, 4.68, 8.69], [7.78, 0.36, 8.19], [0.93, 5.23, 8.03], [6.04, 2.61, 5.81], [7.53, 6.13, 0.23], [2.81, 9.08, 1.59], [3.04, 2.05, 7.44], [8.48, 7.85, 8.18], [5.4, 7.73, 3.29], [8.97, 1.48, 3.52], [0.96, 8.46, 6.81], [0.45, 10.42, 9.71], [6.23, 0.45, 2.46], [6.02, 8.97, 0.11], [1.84, 6.27, 2.82], [8.35, 3.74, 8.59]]}}, "density": {"method": "The volume that VASP's r²SCAN+rVV10 gave after the learned potential's quench.", "known_error": "It was 4% from the measured density (root mean square) in 45 oxide glasses and dense films.", "g_per_cm3": 5.96}, "thermal_conductivity": {"method": "Calculated by the harmonic theory of Allen and Feldman, in r²SCAN+rVV10 without spin, by our plane-wave PAW DFT code. That relaxed the cell's atoms again at its volume, to 0.003 eV/Å, and found its force constants by perturbation theory, at 500 eV and Γ. They were interpolated to 4×4×4 wavevectors, with the long-ranged forces of the Born charges. A mode's diffusivity sums its couplings to the others by the heat flux, and we gave that sum's delta function a Gaussian's standard deviation of 1.2 meV, which is four spacings of the lower half of the modes. The modes have Bose–Einstein statistics, and the structure is frozen at every temperature. Anharmonicity, the long free paths of sound waves, any electrons' heat and a film's interfaces are left out.", "known_error": "It usually reads low, and it failed its check on films. For about 55 bulk oxide glasses at room temperature, it gave a median 0.8 of the measured value, and 0.65 to 1.1 for eight in ten. About a quarter of those were measured as diffusivities, which we multiplied by our own heat capacities. For 19 oxide and nitride films the median was 0.8 too, but that range was 0.5 to 1.6, and it predicted the changes between one laboratory's films no better than assuming none. In–Zn and In–Ga–Zn oxides read 0.45 to 0.75, and no oxide of Hf or Zr could be checked. Other temperatures are nearly unchecked, and the cold values can be much lower still, as Si₃N₄'s was at 100 K.", "at_300_k_w_per_m_k": 0.901, "along_x_y_and_z_at_300_k_w_per_m_k": [0.978, 0.844, 0.881], "by_temperature_w_per_m_k": {"100 K": 0.45, "150 K": 0.627, "200 K": 0.753, "250 K": 0.84, "300 K": 0.901, "400 K": 0.976, "500 K": 1.02, "600 K": 1.04}}, "dielectric_response": {"method": "Perturbation theory in r²SCAN+rVV10 by our DFT code, on a shifted 2×2×2 mesh, with the ions' part from the harmonic modes at Γ. One soft mode can dominate that part in a cell.", "known_error": "These weren't themselves checked against measurements. In 356 oxide cells both constants were a median 2% above those of a method in VASP, whose static constant erred by about 25% against measured oxides. That one was 1.6 to 1.8 times too high for five of nine films with much La or Zr, and only 0.4 to 0.6 of the four highest measured constants, those of Nb₂O₅, SrTa₂O₆, LaLuO₃ and a bismuth borate.", "electronic_dielectric_constant": 4.02, "static_dielectric_constant": 14.9, "mean_born_charges_e": {"Mg": 2.15, "O": -2.05, "Sn": 4.05}}, "notes_on_the_results": {"remarks": ["1 of the 6 melts showed Bragg peaks at first, and ended amorphous only when cooled again, faster."]}, "run_times": ["r²SCAN+rVV10 relaxation, perturbation theory with a field and Allen–Feldman sums in our DFT code (100 atoms): 572 s on 16 vCPUs (AMD EPYC)."]}